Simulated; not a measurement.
{"formula": "Cr5B6", "space_group": "Cmmm", "property": "altermagnetism and spin splitting", "method": {"name": "r²SCAN", "program": "dft", "known_error": "Its classing of a given order agreed with a second analysis for all 137 antiferromagnets in our tests, so it is as sure as the calculated order and structure."}, "notes": ["The remaining notes are on the crystal's structure and ground state.", "r²SCAN puts the magnetic metals Cr, Fe and Co too low in energy beside many of their compounds, so one that has been made can seem unstable, most of all where that element is among its competing phases.", "r²SCAN can give a metal moments that are too large, or that the real one lacks, and can choose the wrong order."], "caution": "The crystal's structure or ground state is in some doubt; see the notes after the results.", "structure": {"cell": {"a": 2.924, "b": 20.716, "c": 2.948}, "sites": [["Cr", "2a", 0, 0, 0], ["Cr", "4i", 0, 0.3839, 0], ["Cr", "4j", 0, 0.1956, 0.5], ["B", "4i", 0, 0.2745, 0], ["B", "4j", 0, 0.0874, 0.5], ["B", "4j", 0, 0.4588, 0.5]], "relaxed_in": "r²SCAN", "starting_structure": "a calculated one, made by putting other elements into a structure from the Materials Project or the Crystallography Open Database and relaxing it with the learned potential PET-OMat"}, "values": {"is_altermagnet": false, "largest_spin_moment_within_a_sphere_μB": 1.48}, "ground_state": {"method": "r²SCAN", "program": "dft", "energy_above_hull_meV_per_atom": 13, "magnetic_order": "antiferromagnetic"}, "notes_on_the_results": {"notes": ["In the calculated order, spins are opposed in half of the Cr2–Cr3 pairs at 2.65 Å and in half of the Cr3–Cr3 pairs at 2.69 Å. An element's sites are numbered as they come in the structure. The real crystal's pattern can be another.", "It isn't an altermagnet, since a translation takes one spin's atoms to the other's, which makes the two spins' bands the same at every k-point. None of the orders that were searched is one.", "The remaining notes are on the crystal's structure and ground state.", "In its magnetic order, a distortion strains the crystal by up to 0.3%, which is averaged out in the structure that is given."]}}